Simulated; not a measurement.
{"formula": "CH7N3O4S", "space_group": "P2_1/c", "property": "refractive index and optical absorption", "method": {"name": "r²SCAN+rVV10 by independent particles, moved to HSE06's gap, without excitons, local fields, phonons or spin–orbit coupling", "program": "dft", "known_error": "In our tests on three crystals of molecules or rare-gas atoms the refractive index was 6 to 9% too high, partly because their relaxed cells are denser than the measured ones."}, "notes": ["The onsets rest on HSE06's gap, which is too narrow in such crystals, and leave out excitons, which lower a real edge and so take back much of that error, or reverse it. In our two tests, that gap lay 0.3 and 0.4 eV above the measured edge of absorption.", "Coordinates of k are in the reciprocal axes of the conventional cell.", "The remaining notes are on the crystal's structure and ground state.", "In a crystal of molecules, the gap in r²SCAN+rVV10 was typically 35 to 45% narrower than by G₀W₀ in our tests."], "values": {"refractive_index_at_long_wavelengths": 1.59, "electronic_permittivity": 2.53, "refractive_index_at_589_nm": 1.6, "refractive_index_at_589_nm_by_polarisation": {"at 44° from c": 1.58, "along b": 1.58, "at 14° from a": 1.65}, "birefringence_at_long_wavelengths": 0.07, "birefringence_at_589_nm": 0.074, "abbe_number": 63, "onset_of_direct_absorption_at_1_per_μm_eV": 7.24, "onset_above_band_gap_eV": 0.0, "onset_of_direct_absorption_at_10_per_μm_eV": 7.25, "direct_absorption_at_589_nm_per_μm": 0, "efficiency_of_an_ideal_solar_cell_0.5_μm_thick_by_direct_absorption_percent": 0.0}, "structure": {"cell": {"a": 8.076, "b": 4.838, "c": 16.404, "beta": 119.97}, "sites": [["C", "4e", 0.1564, 0.0621, 0.3796], ["H", "4e", -0.0145, 0.1077, 0.82], ["H", "4e", 0.0724, 0.5513, 0.1007], ["H", "4e", 0.0948, 0.7185, 0.9517], ["H", "4e", 0.1933, 0.114, 0.813], ["H", "4e", 0.3696, 0.7181, 0.9451], ["H", "4e", 0.4018, 0.48, 0.8744], ["H", "4e", 0.3974, 0.1273, 0.7045], ["O", "4e", 0.22, 0.601, 0.6427], ["O", "4e", 0.3225, 0.5196, 0.5272], ["O", "4e", 0.3673, 0.1671, 0.6378], ["O", "4e", 0.4423, 0.0912, 0.8083], ["N", "4e", 0.0491, 0.5456, 0.9119], ["N", "4e", 0.0957, 0.2164, 0.8232], ["N", "4e", 0.3193, 0.5594, 0.8988], ["S", "4e", 0.3641, 0.4891, 0.6235]], "relaxed_in": "r²SCAN+rVV10", "starting_structure": "a measured one from the Crystallography Open Database"}, "ground_state": {"method": "r²SCAN+rVV10", "program": "dft", "energy_above_hull_meV_per_atom": 40, "magnetic_order": "none"}, "notes_on_the_results": {"notes": ["Every transition is moved up by 1.10 eV, which makes the least direct gap 7.24 eV, as in HSE06. That is also its band gap.", "The transition across r²SCAN+rVV10's least direct gap, at a point near k = (0, 0.42, 0), is allowed: its Kane energy 2|p|²/m is 2.02 eV, as a mean over polarisations. That is summed over the 2 transitions within about 0.03 eV of the lowest. Another strong transition lies only 0.09 eV higher, and isn't counted.", "Some polarisation reaches 1 per μm at 7.24 eV, and at 7.34 eV all of them do, a spread of 0.10 eV. The first polarisation lies at 12° from a and the last at 20° from c, 88° apart.", "Up to 14 eV, the mean ε₂, smoothed by 0.1 eV, has peaks of 3.0 at 7.8 eV and 2.6 at 11.0 eV.", "The remaining notes are on the crystal's structure and ground state.", "Its volume ends 7% smaller than in the measured structure from which it began. The calculation leaves out thermal and zero-point expansion."]}, "run_times": {"this_property": ["HSE06 single point with band energies (64 atoms, 12 k-points, bands at 7 k-points): 33 s on 16 vCPUs (AMD EPYC).", "r²SCAN+rVV10 single point with independent-particle optics (64 atoms, 30 k-points, 263 bands, k·p interpolation between the k-points): 35 s on 16 vCPUs (AMD EPYC).", "r²SCAN+rVV10 single point with independent-particle optics (64 atoms, 30 k-points, 1 k-point for the optics, 106 empty bands): 44 s on 16 vCPUs (Intel Xeon).", "Together these used 30 vCPU-minutes."]}}